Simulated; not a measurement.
{"step": "CH3CH2C* → CH3CHC* + H*", "face": "ε-TaN(10-11)", "about": "Part of a network of reactions for the thermal atomic layer deposition of TaN on itself. The slab was cut from the crystal at rev-vdW-DF2's lattice (a = 5.210, c = 2.913 Å), and is 9.2 Å thick, with its lowest 58% of atoms held and N outermost. In rev-vdW-DF2 it had the lowest surface energy of 12 endings with the film's own formula, of 4 low-index faces that aren't polar, each in its smallest cell. In rev-vdW-DF2's tests of this slab with Cl, CO and an adatom, a finer k-mesh than the energies' moved an energy of adsorption by up to 0.02 eV (0.7%), a wider cell (where the site was the same) by 0.006 eV (0.3%), and more held layers by 0.03 eV (1.1%), where the percentages are of those energies' mean size. Vibrations are taken on a rigid slab, so by the reduced mass the stretch of a bond to one of its N, other than H's, can be a quarter or more too low. The film is taken to be this form of the crystal, though it may grow in another, or be amorphous.", "method": "Plane-wave PAW DFT in our DFT code. rev-vdW-DF2 made the structures and vibrations, from starts that learned potentials proposed, and r²SCAN+rVV10, optB88-vdW and RPBE are single points on those structures. optB88-vdW is close kin to rev-vdW-DF2, so their agreement shows little, and RPBE has no dispersion, so it binds large fragments too weakly. A star marks what is adsorbed. Each fragment is alone in its cell on a clean face, where a film that grows is crowded and rough. Energies are electronic, with no zero-point energy unless they say so. The slab is Ta48N48, with its lowest 56 atoms held, in a cell of 1.12 nm² by 27.5 Å, with a dipole correction. Its k-mesh is 2×2 shifted for structures and 3×3 shifted for energies, which are extrapolated from a Gaussian smearing of 0.2 eV. Each energy had a search for lower electronic states. rev-vdW-DF2's also tested for a magnet, and the other methods have spin only where it found one. Wavenumbers are with the slab held still, so by the reduced mass the stretch of a bond to one of its atoms is too low, by up to about half where that atom is much the lighter. Reactants and products are each at their lowest found, and apart, from runs that aren't among those timed here. Atoms count as bonded within 1.22 times the sum of their covalent radii plus 0.1 Å, and hollows of different stacking aren't told apart.", "search": "The learned potential PET-MAD began 18 scans and 40 guesses with the bonds half made, and refined the lowest, which it also tried at 24 other places. Another learned potential climbed from 32 copies of the lowest tops. DFT tried 3 of the lowest paths, and a lower one may exist. Moves between sites and conformers are taken to be faster than the step. One calculator jumped between all these structures, which is the likely cause of any warning on its trajectory's energy.", "known_errors": ["Against 15 barriers of small molecules on Ru, Rh, Ir and NiAl, derived from measurements (three are those of functionals that match molecular beams, one of them RPBE), the mean absolute error was 0.41 eV (46% of the mean size) in rev-vdW-DF2, 0.50 (55%) in r²SCAN+rVV10, 0.35 (39%) in optB88-vdW and 0.16 (18%) in RPBE. On average rev-vdW-DF2 put the 7 from the gas 0.56 eV (77%) too low, the 5 splittings on the surface 0.29 eV (31%) too low and the 3 recombinations 0.28 eV (22%) too high. In rev-vdW-DF2, 29 differences between them of over 0.2 eV (0.87 on average) were 58% off, and 86% had the right sign. So rev-vdW-DF2 missed our pass mark (0.2 eV and 25%, with differences under 50% off and 85% right in sign). RPBE met it. Trends between faces are barely tested. No measured case had a halogen, a precursor or a large ligand, or was on Mo or a silicide.", "A random 162 steps were searched again on PET-MAD alone, about three times as hard and from another seed. In rev-vdW-DF2 its top was over 0.1 eV lower (about 14% of a typical barrier) in 24, and that much higher in 11. Only 10 of the lower ones were converged saddles that lead to the products, and those were at most 0.5 eV lower.", "As a test of the program alone, VASP made r²SCAN+rVV10 single points on the same structures for 1099 steps of smaller fragments without spin. Its barriers differed from our DFT code's by a mean 0.004 eV (0.6% of their mean size), and by at most 0.03."], "outcome": "The top is a saddle that was converged on DFT's forces, with a negative curvature along its mode. DFT relaxations from its two sides gave the structures before and after it. Those could stop at 0.05 eV/Å, so either may be a shelf and no true minimum.", "top_above_the_reactants_eV": {"rev-vdW-DF2": 0.54, "r²SCAN+rVV10": 0.59, "optB88-vdW": 0.55, "RPBE": 0.57, "range": "0.05 eV, 9% of their mean size (0.05 eV without RPBE)"}, "reaction_energy_eV": {"rev-vdW-DF2": -0.44, "r²SCAN+rVV10": -0.39, "optB88-vdW": -0.43, "RPBE": -0.4, "range": "0.05 eV, 12% of their mean size (0.05 eV without RPBE)", "signs": "agree"}, "rates": {"about": "By transition-state theory, at kT/h over the highest in free energy of the top and the two sides, with no tunnelling, diffusion or count of equivalent paths. Where two fragments meet, a constant is per site, and is to be multiplied by both coverages. The adsorbate's atoms vibrate harmonically on a rigid slab, with imaginary modes and those under 50 cm⁻¹ raised to that, which understates the entropy of what is loosely bound.", "°C": [200, 300, 400], "forward": {"rev-vdW-DF2_zero_point_change_to_the_top_eV": -0.12, "rev-vdW-DF2_prefactor_over_the_top_at_300_°C_per_s": "5.9e+12", "log10_rate_constant_per_s": {"rev-vdW-DF2": [8.3, 9.1, 9.7], "r²SCAN+rVV10": [7.7, 8.6, 9.3], "optB88-vdW": [8.2, 9.0, 9.6], "RPBE": [7.9, 8.8, 9.5], "range": [0.6, 0.5, 0.4], "range_without_RPBE": [0.6, 0.5, 0.4]}}, "backward": {"rev-vdW-DF2_zero_point_change_to_the_top_eV": -0.02, "rev-vdW-DF2_prefactor_over_the_top_at_300_°C_per_s": "4.2e+12", "log10_rate_constant_per_s": {"rev-vdW-DF2": [2.3, 4.1, 5.4], "r²SCAN+rVV10": [2.3, 4.1, 5.4], "optB88-vdW": [2.4, 4.2, 5.5], "RPBE": [2.5, 4.3, 5.5], "range": [0.2, 0.2, 0.1], "range_without_RPBE": [0.1, 0.1, 0.1]}}}, "in_rev-vdW-DF2": {"apart": {"CH3CH2C*": "C to 3 Ta", "CH3CHC*": "C to 3 Ta; C to 1 Ta", "H*": "H to 2 Ta"}, "along_the_path": {"before": {"eV_against_the_top_on_the_structures_mesh": -0.39, "parting_C2–H3_Å": 1.16, "bonded": "C to 3 Ta; C to 1 Ta; H to 1 Ta"}, "top": {"eV_against_the_top_on_the_structures_mesh": 0.0, "parting_C2–H3_Å": 1.86, "bonded": "C to 3 Ta; C to 1 Ta; H to 1 Ta"}, "after": {"eV_against_the_top_on_the_structures_mesh": -0.02, "parting_C2–H3_Å": 2.23, "bonded": "C to 3 Ta; C to 1 Ta; H to 1 Ta"}}, "at_the_top": {"bonds_to_the_slab_Å": {"C1–Ta(s)": [2.19, 2.27, 2.37], "C2–Ta(s)": [2.57], "H3–Ta(s)": [1.83]}, "own_bonds_Å": {"C1–C2": 1.4, "C2–H4": 1.1, "C2–C5": 1.51, "C5–H6": 1.1, "C5–H7": 1.1, "C5–H8": 1.1}, "bader_charge_e": -1.24, "bader_charges_e": {"C1": -0.99, "C2": -0.04, "H3": -0.31, "H4": 0.03, "C5": 0.03, "H6": 0.01, "H7": 0.01, "H8": 0.03}, "work_function_eV": {"clean": 4.28, "with_it": 4.12}, "d_band_centre_of_the_bonded_atoms_when_clean_eV": 0.94, "largest_move_of_a_slab_atom_Å": 0.19, "wavenumbers_cm-1": "358i 96 118 209 228 302 389 469 582 751 888 940 1030 1067 1238 1354 1382 1436 1439 1668 2927 2952 2994 3027", "structure_Å": "C1 0.00 0.00 0.47; C2 0.02 0.61 1.73; H3 -0.33 2.38 1.30; H4 0.99 0.84 2.19; C5 -1.12 0.55 2.71; H6 -1.08 1.37 3.44; H7 -1.05 -0.40 3.28; H8 -2.10 0.56 2.20; Ta(s) 1.42 -0.63 -1.18; Ta(s) -1.92 -0.59 -0.79; Ta(s) 0.10 1.99 -0.43"}}, "run_times": ["a search for a fragment's poses with the learned potential PET-MAD (104 atoms): 893 s on 16 vCPUs (Intel Xeon).", "a search for a step's saddles with the learned potential PET-MAD (104 atoms): 1,582 s on 16 vCPUs (AMD EPYC).", "rev-vdW-DF2 search for a saddle and its ends in our DFT code, with the learned potential PET-MAD choosing the steps, 2 runs (104 atoms): 544 to 790 s each on 16 vCPUs (AMD EPYC).", "rev-vdW-DF2 relaxation of a slab in our DFT code (96 atoms): 72 s on 16 vCPUs (AMD EPYC).", "rev-vdW-DF2 single point on a slab in our DFT code, with a search for lower electronic states, 3 runs (96 to 104 atoms): 88 to 674 s each on 16 vCPUs (AMD EPYC, Intel Xeon).", "r²SCAN+rVV10 single point on a slab in our DFT code, with a search for lower electronic states, 2 runs (96 to 104 atoms): 280 to 649 s each on 16 vCPUs (AMD EPYC, Intel Xeon).", "optB88-vdW single point on a slab in our DFT code, with a search for lower electronic states, 2 runs (96 to 104 atoms): 127 to 216 s each on 16 vCPUs (Intel Xeon).", "RPBE single point on a slab in our DFT code, with a search for lower electronic states, 2 runs (96 to 104 atoms): 103 to 306 s each on 16 vCPUs (Intel Xeon).", "searches for saddles and their ends with a learned potential, and not DFT (104 atoms): 26 s on one shared H100.", "rev-vdW-DF2 force constants of an adsorbate by finite differences in our DFT code, 2 runs (104 atoms): 763 to 827 s each on 16 vCPUs (AMD EPYC, Intel Xeon)."]}